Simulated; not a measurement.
{"material": "amorphous SiO₂/largely crystalline HfO₂ with an oxide layer of 75% Ga and 25% Mo", "family": "dipole layers between amorphous silica and largely crystalline hafnia", "design": {"dopant": "Mo", "codopant": "Ga", "share": 75}, "added_cations_1e14_per_cm2": {"Ga": 5.44, "Mo": 1.81}, "method": "Learned potentials made this structure. NEP89 quenched the two films, and PET-MAD relaxed them, and then, with every mass set to 25 u, melted the middle of the stack at 5000 K, held it at 3200 K for 4.5 ps, cooled it to 1400 K in 9 ps and then to 100 K, and relaxed it. r²SCAN at 500 eV (PAW, Γ point, dipole correction) then relaxed it for up to 12 steps, towards 0.12 eV/Å. Atoms tagged 0 stayed where the potentials put them, and those tagged 2 moved as one body. The undoped stacks' and crystalline oxides' values were calculated beforehand in the DFT code, with the same PAW files. A threshold shift is the vacuum step of a blank, which is the same stack with a layer of HfO₂, less this stack's.", "check_against_measurements": "This method missed its check: for six elements, differences between mean shifts were 0.32 V off, where 0.25 was allowed and predicting no change gives 0.44. That supports a large change's direction, and not its size. The other quantities are unchecked. No measured shift was compared for Ga. No measured shift was compared for Mo.", "limits": "There is no silicon channel, gate metal or fixed charge, and the layer was put at the interface by hand. The potentials have no explicit long-range electrostatics. PET-MAD's energies favour large dipoles more than r²SCAN's do, so it probably exaggerates differences between layers. The slab's free faces can set its gap. The melt's height is fixed by an assumed volume for each oxide, which the added thickness mostly repeats.", "note": "This is one small glass. Its step scatters from glass to glass by 0.6 to 1.2 V, depending on the layer, so only the mean of many is a prediction. A state's shares are as the DFT code divides it among the atoms, and another division would give other shares.", "zero_of_the_shifts": "The blank only adds HfO₂ to HfO₂, which should shift nothing, yet its vacuum step lies 0.26 ± 0.05 V from that of the stack with no layer, for an unknown cause. So the zero of these shifts is unsure by about that much, and those from the blank were mostly more negative than the measured ones.", "threshold_shift_of_all_cells_V": {"mean": 0.204, "standard_error": 0.068, "cells": 126, "mean_from_the_stack_with_no_layer": 0.467}, "r2SCAN": {"vacuum_step_hafnia_less_silica_eV": -2.304, "slab_gap_eV": 2.77, "highest_filled_state_shares": {"O": 0.96, "Si": 0.03, "Hf": 0.0, "Ga": 0.02, "Mo": 0.0}, "lowest_empty_state_shares": {"O": 0.39, "Si": 0.0, "Hf": 0.03, "Ga": 0.02, "Mo": 0.56}, "threshold_shift_V": 1.53, "largest_force_left_eV_per_angstrom": 0.087, "dopants": {"Ga": {"effective_coordination_number": 3.92, "oxygen_bond_angstrom": 1.85, "share_of_its_oxygens_on_Si": 0.4, "share_of_its_oxygens_on_Hf": 0.4}, "Mo": {"effective_coordination_number": 3.94, "oxygen_bond_angstrom": 1.786, "share_of_its_oxygens_on_Si": 0.0, "share_of_its_oxygens_on_Hf": 0.44}}, "Si_O_Si_bridges": 44, "oxygens_on_one_Si": 8, "O_O_bonds": 0}, "structure_from_the_learned_potentials": {"cell_angstrom": [10.5, 10.5, 29.0], "elements": "O O O O O O Si O O O O Si O Si O O O O O O Si Si O O O Si O O Si Si O O Si O O O Si Si O O O Si O Si O Si O O O O O Si Si Si O O Si Si O Si O Si O Si O O O Si O O O Si O O O Hf O O O Hf Hf Hf O O O Hf Hf O O O O O O O O O O O Hf O O Hf O Hf O Hf O O Hf Hf O O Hf O O Hf Hf Hf O O O O O Hf Hf Hf O O O O O O Hf O O O Hf Hf O O Hf Hf O O O Ga O O O O Ga Mo O Ga Mo O O O O O O O O Ga Ga Ga O", "tags": "10001101011011010100010001101011110100110100101110011000110110110010001012112222121121221212222111111221211221212112211222212111121221121112221211111111111111111111111", "positions_angstrom": [[0.321, 5.426, 12.653], [0.661, 9.747, 8.091], [6.392, 0.08, 5.827], [7.056, 6.276, 7.716], [9.412, 1.344, 11.753], [6.762, 4.31, 9.719], [3.548, 4.322, 8.338], [1.844, 10.407, 12.823], [1.014, 5.761, 5.468], [1.771, 9.212, 10.497], [3.081, 10.047, 17.645], [2.032, 4.522, 5.767], [4.512, 6.456, 11.733], [7.348, 8.923, 9.64], [0.21, 8.219, 5.973], [8.917, 2.167, 9.402], [8.786, 9.761, 6.816], [3.688, 5.317, 9.578], [6.623, 9.384, 8.241], [3.448, 2.837, 8.986], [7.683, 5.137, 8.647], [5.248, 7.899, 11.802], [4.848, 4.446, 7.369], [6.923, 8.059, 5.891], [3.56, 4.6, 5.116], [9.809, 6.889, 9.281], [5.027, 3.914, 11.523], [0.083, 6.417, 7.88], [1.554, 10.284, 9.342], [8.781, 2.547, 7.841], [6.264, 7.93, 13.047], [2.577, 4.572, 11.836], [2.343, 9.102, 12.024], [3.978, 8.942, 11.981], [0.452, 0.403, 5.713], [0.308, 3.45, 10.887], [10.4, 6.648, 6.27], [6.131, 1.59, 6.394], [0.449, 6.893, 10.408], [9.411, 7.711, 12.322], [1.228, 3.154, 5.318], [1.09, 4.057, 12.198], [7.602, 1.926, 6.953], [0.953, 1.858, 6.28], [8.789, 8.194, 9.25], [5.069, 4.354, 5.762], [8.766, 5.734, 9.677], [6.191, 8.103, 10.452], [6.871, 2.094, 11.227], [2.431, 1.623, 6.889], [10.278, 2.245, 7.334], [10.144, 2.043, 10.467], [7.816, 0.853, 11.65], [3.51, 1.493, 8.081], [5.62, 2.829, 5.442], [5.017, 1.381, 7.547], [7.587, 4.551, 14.101], [6.601, 3.686, 11.247], [8.871, 6.285, 5.783], [3.95, 5.066, 11.174], [0.815, 1.1, 9.912], [7.275, 6.494, 6.125], [7.534, 4.304, 12.45], [0.292, 6.945, 12.037], [2.263, 4.556, 7.379], [8.531, 4.134, 7.709], [7.734, 10.23, 10.496], [10.399, 9.663, 6.646], [6.222, 5.468, 5.37], [3.064, 0.186, 8.89], [1.604, 7.754, 12.612], [7.186, 9.444, 6.706], [9.273, 6.922, 18.559], [4.011, 10.306, 23.872], [6.994, 6.718, 19.944], [9.41, 8.566, 19.655], [9.247, 2.659, 21.871], [7.507, 7.866, 23.827], [7.513, 10.308, 23.875], [5.758, 3.907, 23.455], [5.724, 2.77, 19.722], [7.51, 1.248, 22.35], [9.12, 1.846, 17.968], [7.596, 1.485, 20.164], [4.008, 2.613, 23.822], [9.035, 7.675, 16.45], [4.013, 6.493, 22.349], [9.26, 0.129, 22.061], [2.131, 4.476, 18.224], [4.008, 5.056, 23.88], [0.902, 9.316, 19.622], [2.253, 2.653, 21.869], [0.513, 5.053, 23.884], [9.255, 7.907, 21.869], [5.762, 0.13, 22.057], [0.356, 4.05, 19.978], [9.182, 4.476, 18.114], [7.582, 9.344, 19.857], [2.186, 3.168, 19.842], [7.365, 6.812, 16.832], [4.091, 4.023, 19.747], [5.763, 9.158, 23.447], [5.756, 2.656, 21.866], [3.916, 5.579, 18.354], [7.508, 5.058, 23.884], [9.101, 2.945, 19.642], [7.342, 3.995, 19.778], [0.503, 2.611, 23.825], [9.257, 3.908, 23.459], [5.717, 8.32, 19.681], [5.762, 5.377, 22.065], [5.965, 1.736, 18.143], [7.51, 6.496, 22.354], [3.988, 6.64, 20.208], [3.825, 1.519, 20.238], [2.264, 9.155, 23.447], [0.514, 6.49, 22.352], [7.475, 0.417, 18.166], [0.326, 6.572, 16.374], [2.269, 7.902, 21.862], [7.503, 2.615, 23.827], [4.017, 7.864, 23.82], [9.261, 5.381, 22.072], [2.334, 7.834, 19.846], [4.01, 1.244, 22.347], [0.376, 5.547, 18.507], [0.609, 6.713, 20.232], [9.086, 9.293, 17.735], [0.849, 1.461, 20.215], [0.518, 7.861, 23.819], [7.398, 0.252, 13.063], [2.262, 5.375, 22.062], [9.261, 9.16, 23.452], [3.768, 9.284, 20.038], [1.982, 0.975, 15.382], [0.511, 10.302, 23.878], [7.468, 5.581, 18.363], [2.413, 0.254, 19.47], [3.533, 5.627, 16.265], [2.258, 0.127, 22.058], [0.509, 1.243, 22.352], [2.259, 3.907, 23.455], [3.217, 8.192, 15.683], [5.763, 7.906, 21.862], [8.36, 3.463, 15.005], [8.244, 0.01, 14.598], [0.575, 3.159, 16.212], [5.886, 9.565, 18.014], [8.541, 8.708, 14.822], [2.249, 1.883, 18.159], [0.841, 1.138, 13.633], [4.359, 9.145, 16.77], [5.084, 10.074, 15.582], [9.141, 2.204, 16.035], [2.133, 2.366, 16.371], [1.162, 2.896, 13.319], [5.997, 4.545, 14.479], [7.73, 0.804, 16.163], [5.658, 4.699, 17.637], [8.262, 6.01, 14.378], [2.139, 6.924, 18.102], [4.766, 7.481, 17.968], [3.694, 3.072, 15.886], [7.976, 7.523, 13.389], [4.934, 4.493, 15.837], [2.13, 6.823, 16.16], [9.88, 0.953, 14.739]]}, "structure_after_r2SCAN": {"cell_angstrom": [10.5, 10.5, 29.0], "elements": "O O O O O O Si O O O O Si O Si O O O O O O Si Si O O O Si O O Si Si O O Si O O O Si Si O O O Si O Si O Si O O O O O Si Si Si O O Si Si O Si O Si O Si O O O Si O O O Si O O O Hf O O O Hf Hf Hf O O O Hf Hf O O O O O O O O O O O Hf O O Hf O Hf O Hf O O Hf Hf O O Hf O O Hf Hf Hf O O O O O Hf Hf Hf O O O O O O Hf O O O Hf Hf O O Hf Hf O O O Ga O O O O Ga Mo O Ga Mo O O O O O O O O Ga Ga Ga O", "tags": "10001101011011010100010001101011110100110100101110011000110110110010001012112222121121221212222111111221211221212112211222212111121221121112221211111111111111111111111", "positions_angstrom": [[0.256, 5.458, 12.657], [0.661, 9.747, 8.091], [6.392, 0.08, 5.827], [7.056, 6.276, 7.716], [9.454, 1.35, 11.747], [6.714, 4.355, 9.695], [3.548, 4.322, 8.338], [1.665, 10.442, 12.774], [1.014, 5.761, 5.468], [1.711, 9.207, 10.476], [2.889, 10.194, 17.33], [2.032, 4.522, 5.767], [4.438, 6.518, 11.676], [7.348, 8.953, 9.633], [0.21, 8.219, 5.973], [8.921, 2.181, 9.408], [8.786, 9.761, 6.816], [3.635, 5.328, 9.573], [6.623, 9.384, 8.241], [3.448, 2.837, 8.986], [7.683, 5.137, 8.647], [5.149, 7.967, 11.785], [4.848, 4.446, 7.369], [6.923, 8.059, 5.891], [3.56, 4.6, 5.116], [9.798, 6.882, 9.27], [4.984, 3.956, 11.508], [0.083, 6.417, 7.88], [1.552, 10.292, 9.325], [8.781, 2.547, 7.841], [6.132, 7.957, 13.056], [2.538, 4.614, 11.87], [2.234, 9.138, 12.017], [3.872, 8.993, 11.991], [0.452, 0.403, 5.713], [0.298, 3.481, 10.876], [10.4, 6.648, 6.27], [6.131, 1.59, 6.394], [0.445, 6.876, 10.394], [9.331, 7.728, 12.216], [1.228, 3.154, 5.318], [1.043, 4.102, 12.199], [7.602, 1.926, 6.953], [0.953, 1.858, 6.28], [8.769, 8.183, 9.261], [5.069, 4.354, 5.762], [8.766, 5.723, 9.682], [6.17, 8.21, 10.496], [6.929, 2.202, 11.228], [2.431, 1.623, 6.889], [10.278, 2.245, 7.334], [10.172, 2.07, 10.431], [7.814, 0.903, 11.571], [3.51, 1.493, 8.081], [5.62, 2.829, 5.442], [5.017, 1.381, 7.547], [7.432, 4.723, 14.05], [6.561, 3.774, 11.223], [8.871, 6.285, 5.783], [3.897, 5.103, 11.163], [0.842, 1.132, 9.891], [7.275, 6.494, 6.125], [7.448, 4.487, 12.406], [0.228, 6.963, 12.006], [2.263, 4.556, 7.379], [8.531, 4.134, 7.709], [7.782, 10.312, 10.392], [10.399, 9.663, 6.646], [6.222, 5.468, 5.37], [3.064, 0.186, 8.89], [1.504, 7.79, 12.625], [7.186, 9.444, 6.706], [8.947, 6.949, 18.313], [3.691, 10.415, 23.629], [6.68, 6.808, 19.737], [9.116, 8.65, 19.328], [8.927, 2.768, 21.627], [7.187, 7.975, 23.583], [7.193, 10.418, 23.631], [5.438, 4.016, 23.211], [5.396, 2.882, 19.468], [7.19, 1.357, 22.106], [8.871, 1.88, 17.8], [7.265, 1.574, 19.933], [3.688, 2.722, 23.578], [8.715, 7.576, 16.179], [3.693, 6.602, 22.105], [8.94, 0.238, 21.817], [1.833, 4.589, 18.028], [3.687, 5.165, 23.637], [0.61, 9.428, 19.302], [1.933, 2.762, 21.626], [0.193, 5.162, 23.641], [8.935, 8.016, 21.626], [5.442, 0.239, 21.814], [0.036, 4.141, 19.753], [8.856, 4.524, 17.887], [7.297, 9.428, 19.62], [1.872, 3.258, 19.605], [6.998, 6.84, 16.634], [3.769, 4.131, 19.565], [5.442, 9.267, 23.203], [5.436, 2.765, 21.623], [3.614, 5.665, 18.152], [7.188, 5.167, 23.641], [8.794, 3.027, 19.423], [7.034, 4.081, 19.594], [0.183, 2.72, 23.582], [8.937, 4.017, 23.216], [5.412, 8.422, 19.452], [5.442, 5.486, 21.821], [5.662, 1.844, 17.898], [7.19, 6.605, 22.111], [3.667, 6.759, 19.972], [3.517, 1.614, 19.993], [1.944, 9.264, 23.204], [0.194, 6.599, 22.109], [7.144, 0.504, 17.959], [0.048, 6.536, 16.179], [1.949, 8.011, 21.619], [7.182, 2.724, 23.584], [3.697, 7.973, 23.577], [8.941, 5.49, 21.829], [1.995, 7.938, 19.603], [3.69, 1.353, 22.104], [0.058, 5.606, 18.26], [0.283, 6.822, 19.983], [8.762, 9.291, 17.459], [0.568, 1.556, 19.955], [0.198, 7.97, 23.576], [7.295, 0.236, 12.909], [1.941, 5.484, 21.819], [8.941, 9.268, 23.209], [3.444, 9.379, 19.756], [1.697, 1.005, 15.25], [0.191, 10.411, 23.634], [7.152, 5.642, 18.179], [2.144, 0.355, 19.134], [3.249, 5.676, 16.057], [1.938, 0.236, 21.815], [0.189, 1.352, 22.108], [1.939, 4.016, 23.211], [2.901, 8.248, 15.468], [5.442, 8.014, 21.619], [8.13, 3.601, 14.95], [8.025, 0.074, 14.511], [0.29, 3.252, 16.046], [5.562, 9.679, 17.828], [8.401, 8.801, 14.666], [2.007, 2.027, 17.882], [0.526, 1.172, 13.411], [4.115, 9.152, 16.511], [4.976, 9.928, 15.301], [8.933, 2.3, 15.9], [1.872, 2.472, 16.083], [1.074, 2.926, 13.318], [5.845, 4.812, 14.391], [7.445, 0.928, 15.989], [5.338, 4.726, 17.48], [8.18, 6.166, 14.345], [1.86, 7.025, 17.864], [4.51, 7.549, 17.727], [3.467, 3.125, 15.58], [7.871, 7.634, 13.24], [4.665, 4.556, 15.638], [1.839, 6.856, 15.931], [9.627, 1.056, 14.597]]}, "run_times": ["melt and quench of 2 cells with the learned potential PET-MAD, 64 runs (167 atoms): 2,276 to 6,122 s each on 4 vCPUs (AMD EPYC, Intel Xeon).", "r²SCAN relaxation, 128 runs (167 atoms): 87 to 890 s each on 16 vCPUs (AMD EPYC, Intel Xeon).", "HSE06 single point, 4 runs (167 atoms): 673 to 1,024 s each on 16 vCPUs (AMD EPYC, Intel Xeon)."]}